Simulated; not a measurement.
{"material": "amorphous SiO₂/largely crystalline HfO₂ with an oxide layer of 75% Sc and 25% Ta", "family": "dipole layers between amorphous silica and largely crystalline hafnia", "design": {"dopant": "Ta", "codopant": "Sc", "share": 75}, "added_cations_1e14_per_cm2": {"Sc": 5.44, "Ta": 1.81}, "method": "Learned potentials made this structure. NEP89 quenched the two films, and PET-MAD relaxed them, and then, with every mass set to 25 u, melted the middle of the stack at 5000 K, held it at 3200 K for 4.5 ps, cooled it to 1400 K in 9 ps and then to 100 K, and relaxed it. r²SCAN at 500 eV (PAW, Γ point, dipole correction) then relaxed it for up to 12 steps, towards 0.12 eV/Å. Atoms tagged 0 stayed where the potentials put them, and those tagged 2 moved as one body. The undoped stacks' and crystalline oxides' values were calculated beforehand in the DFT code, with the same PAW files. A threshold shift is the vacuum step of a blank, which is the same stack with a layer of HfO₂, less this stack's.", "check_against_measurements": "This method missed its check: for six elements, differences between mean shifts were 0.32 V off, where 0.25 was allowed and predicting no change gives 0.44. That supports a large change's direction, and not its size. The other quantities are unchecked. Measured with Sc alone, in other stacks: −0.05 V for a whole film of its oxide, with fixed charge taken out (Adachi et al., ECS Transactions 11(4), 157, 2007).", "limits": "There is no silicon channel, gate metal or fixed charge, and the layer was put at the interface by hand. The potentials have no explicit long-range electrostatics. PET-MAD's energies favour large dipoles more than r²SCAN's do, so it probably exaggerates differences between layers. The slab's free faces can set its gap. The melt's height is fixed by an assumed volume for each oxide, which the added thickness mostly repeats.", "note": "This is one small glass. Its step scatters from glass to glass by 0.6 to 1.2 V, depending on the layer, so only the mean of many is a prediction. A state's shares are as the DFT code divides it among the atoms, and another division would give other shares.", "zero_of_the_shifts": "The blank only adds HfO₂ to HfO₂, which should shift nothing, yet its vacuum step lies 0.26 ± 0.05 V from that of the stack with no layer, for an unknown cause. So the zero of these shifts is unsure by about that much, and those from the blank were mostly more negative than the measured ones. This layer's mean shift is negative from the blank and positive from the stack with no layer, so the calculation doesn't show which way it moves a threshold.", "threshold_shift_of_all_cells_V": {"mean": -0.131, "standard_error": 0.081, "cells": 126, "mean_from_the_stack_with_no_layer": 0.129}, "r2SCAN": {"vacuum_step_hafnia_less_silica_eV": 1.183, "slab_gap_eV": 2.897, "highest_filled_state_shares": {"O": 0.95, "Si": 0.0, "Hf": 0.05, "Sc": 0.0, "Ta": 0.0}, "lowest_empty_state_shares": {"O": 0.66, "Si": 0.34, "Hf": 0.0, "Sc": 0.0, "Ta": 0.0}, "threshold_shift_V": -2.159, "largest_force_left_eV_per_angstrom": 0.065, "dopants": {"Sc": {"effective_coordination_number": 5.07, "oxygen_bond_angstrom": 2.078, "share_of_its_oxygens_on_Si": 0.4, "share_of_its_oxygens_on_Hf": 0.44}, "Ta": {"effective_coordination_number": 4.08, "oxygen_bond_angstrom": 1.871, "share_of_its_oxygens_on_Si": 0.25, "share_of_its_oxygens_on_Hf": 0.25}}, "Si_O_Si_bridges": 41, "oxygens_on_one_Si": 13, "O_O_bonds": 0}, "structure_from_the_learned_potentials": {"cell_angstrom": [10.5, 10.5, 29.0], "elements": "O O O O O O Si O Si Si Si O O O O O Si Si Si O O O O O O Si Si Si O O O Si O O O O Si O O O O Si O O O O Si Si O O Si Si O O Si O O O O O Si Si Si Si O O O Si O O O Si O O Hf O O Hf O Hf O O O Hf O Hf O O O O Hf O Hf Hf Hf Hf O O O O O O Hf O O O Hf O Hf O O O O Hf O O Hf Hf O O O Hf O O Hf O Hf O O O Hf Hf O O O Hf Hf O O O O Hf O O O O O O Sc O Sc O O Sc O Sc Ta O Sc O O Sc O O Ta O", "tags": "1011100110110100010100100110001000010111100100001000111100111110010101012111221222212211122121112112112221111211222212122112211221112212211122211111111111111111111111", "positions_angstrom": [[7.89, 2.75, 9.615], [5.072, 6.774, 6.451], [5.51, 6.41, 10.232], [7.598, 0.995, 14.237], [7.21, 8.733, 12.068], [7.881, 7.636, 6.114], [1.552, 8.604, 6.457], [8.267, 6.905, 10.345], [3.929, 6.192, 9.767], [4.148, 9.952, 6.289], [6.831, 9.916, 11.06], [3.466, 7.804, 9.756], [2.979, 3.093, 6.359], [9.943, 8.384, 11.706], [3.766, 5.393, 8.181], [9.77, 1.144, 8.546], [4.413, 2.364, 6.59], [2.584, 8.791, 13.16], [8.202, 1.289, 8.95], [3.177, 5.358, 10.887], [1.189, 4.68, 7.94], [5.832, 3.13, 6.282], [5.799, 5.161, 16.314], [2.469, 7.542, 7.321], [9.342, 5.638, 5.393], [9.711, 6.879, 11.183], [4.056, 9.128, 10.529], [9.357, 4.074, 5.84], [6.7, 7.83, 8.306], [0.802, 9.751, 7.32], [0.483, 6.612, 10.096], [0.252, 5.694, 8.801], [4.373, 0.968, 5.742], [9.897, 6.681, 7.801], [2.63, 5.498, 5.858], [7.13, 5.218, 8.829], [3.447, 0.871, 8.743], [6.418, 0.721, 11.931], [0.54, 9.96, 9.954], [4.937, 1.693, 13.777], [4.712, 5.904, 13.755], [7.42, 2.819, 6.562], [1.883, 1.278, 8.56], [4.113, 3.648, 15.055], [0.444, 3.66, 5.752], [4.423, 2.023, 8.178], [1.805, 4.212, 6.484], [0.62, 0.262, 8.56], [1.608, 4.413, 13.989], [3.784, 10.035, 7.882], [9.432, 7.019, 6.261], [6.34, 7.835, 6.728], [3.946, 8.787, 12.157], [9.733, 4.572, 9.45], [6.912, 6.715, 9.492], [9.766, 5.81, 12.351], [8.34, 2.939, 5.154], [7.462, 1.465, 7.495], [3.2, 5.697, 15.891], [3.478, 0.15, 10.222], [4.266, 2.028, 15.203], [8.288, 4.169, 9.01], [4.617, 5.214, 15.226], [3.541, 6.37, 6.906], [8.438, 3.956, 7.238], [7.81, 0.048, 9.872], [2.795, 9.296, 5.584], [6.127, 0.625, 13.539], [5.598, 9.187, 6.164], [5.611, 9.315, 10.171], [0.24, 7.899, 5.717], [0.214, 9.765, 11.522], [7.793, 3.174, 21.828], [1.126, 4.86, 19.818], [2.014, 6.783, 19.802], [6.346, 8.367, 20.055], [7.792, 10.175, 21.829], [3.954, 1.42, 22.325], [0.948, 8.528, 16.412], [1.289, 6.669, 23.42], [7.837, 1.422, 23.785], [10.321, 6.671, 22.026], [10.32, 3.171, 22.028], [7.487, 3.206, 19.736], [2.584, 4.92, 23.796], [1.289, 3.169, 23.421], [0.464, 6.713, 18.342], [5.992, 6.808, 18.151], [6.035, 10.038, 18.226], [7.836, 4.922, 23.784], [6.544, 3.169, 23.415], [0.944, 0.055, 17.97], [9.206, 4.92, 22.313], [2.327, 3.238, 19.612], [4.963, 4.931, 18.445], [7.542, 10.077, 19.708], [0.143, 1.42, 23.841], [3.448, 10.05, 17.938], [3.24, 6.915, 18.204], [5.397, 1.419, 23.846], [5.638, 9.737, 14.094], [5.146, 1.462, 16.383], [1.29, 10.169, 23.421], [0.142, 4.921, 23.842], [2.543, 6.673, 21.839], [8.966, 4.923, 20.213], [10.133, 4.764, 18.326], [6.492, 1.362, 19.879], [5.063, 1.318, 18.37], [10.319, 10.169, 22.03], [8.265, 5.62, 17.99], [1.159, 1.498, 20.042], [5.067, 10.17, 22.033], [6.543, 6.669, 23.414], [2.584, 1.423, 23.798], [5.396, 8.419, 23.846], [1.862, 10.298, 16.117], [9.207, 1.42, 22.313], [8.934, 1.457, 20.284], [2.542, 3.174, 21.838], [7.794, 6.674, 21.828], [4.86, 8.436, 18.634], [0.908, 3.036, 17.96], [2.584, 8.422, 23.795], [3.956, 8.419, 22.324], [8.903, 10.396, 18.255], [7.56, 6.638, 19.7], [5.396, 4.92, 23.846], [7.836, 8.421, 23.783], [5.945, 3.186, 18.344], [2.25, 10.263, 19.666], [10.122, 1.486, 18.674], [0.142, 8.418, 23.843], [5.068, 3.17, 22.033], [6.357, 4.983, 19.99], [6.544, 10.168, 23.415], [9.207, 8.42, 22.313], [8.892, 8.323, 20.031], [3.705, 1.464, 19.958], [1.117, 8.619, 19.8], [5.068, 6.669, 22.032], [3.954, 4.919, 22.325], [2.542, 10.176, 21.839], [3.685, 4.918, 20.126], [6.407, 7.519, 15.21], [0.111, 0.531, 15.18], [3.408, 3.593, 17.886], [2.848, 9.426, 14.609], [1.697, 6.766, 16.674], [2.074, 7.276, 13.243], [2.828, 5.518, 12.868], [2.68, 1.696, 15.556], [0.54, 5.063, 16.361], [5.886, 7.979, 13.421], [8.87, 3.053, 18.245], [10.105, 8.689, 18.15], [9.431, 1.186, 13.911], [9.815, 0.477, 12.185], [2.116, 3.777, 16.037], [9.621, 2.966, 13.877], [1.571, 9.779, 12.368], [10.14, 4.927, 14.091], [8.621, 5.726, 15.128], [3.638, 8.516, 20.218], [7.549, 6.579, 16.342], [8.557, 7.974, 17.043]]}, "structure_after_r2SCAN": {"cell_angstrom": [10.5, 10.5, 29.0], "elements": "O O O O O O Si O Si Si Si O O O O O Si Si Si O O O O O O Si Si Si O O O Si O O O O Si O O O O Si O O O O Si Si O O Si Si O O Si O O O O O Si Si Si Si O O O Si O O O Si O O Hf O O Hf O Hf O O O Hf O Hf O O O O Hf O Hf Hf Hf Hf O O O O O O Hf O O O Hf O Hf O O O O Hf O O Hf Hf O O O Hf O O Hf O Hf O O O Hf Hf O O O Hf Hf O O O O Hf O O O O O O Sc O Sc O O Sc O Sc Ta O Sc O O Sc O O Ta O", "tags": "1011100110110100010100100110001000010111100100001000111100111110010101012111221222212211122121112112112221111211222212122112211221112212211122211111111111111111111111", "positions_angstrom": [[7.902, 2.749, 9.614], [5.072, 6.774, 6.451], [5.52, 6.41, 10.22], [7.666, 1.202, 14.032], [7.262, 8.929, 12.088], [7.881, 7.636, 6.114], [1.552, 8.604, 6.457], [8.283, 7.034, 10.295], [3.941, 6.225, 9.76], [4.148, 9.952, 6.289], [6.862, 10.016, 11.007], [3.517, 7.839, 9.68], [2.979, 3.093, 6.359], [9.949, 8.525, 11.672], [3.766, 5.393, 8.181], [9.77, 1.144, 8.546], [4.413, 2.364, 6.59], [2.544, 8.883, 13.181], [8.202, 1.289, 8.95], [3.138, 5.441, 10.869], [1.189, 4.68, 7.94], [5.832, 3.13, 6.282], [5.865, 5.675, 16.014], [2.469, 7.542, 7.321], [9.342, 5.638, 5.393], [9.739, 7.036, 11.109], [4.051, 9.148, 10.514], [9.357, 4.074, 5.84], [6.7, 7.83, 8.306], [0.802, 9.751, 7.32], [0.496, 6.708, 10.016], [0.252, 5.694, 8.801], [4.373, 0.968, 5.742], [9.897, 6.681, 7.801], [2.63, 5.498, 5.858], [7.175, 5.244, 8.847], [3.447, 0.871, 8.743], [6.556, 0.968, 11.659], [0.62, 9.965, 9.944], [5.181, 2.269, 13.388], [4.757, 6.465, 13.528], [7.42, 2.819, 6.562], [1.883, 1.278, 8.56], [4.17, 4.197, 14.544], [0.444, 3.66, 5.752], [4.423, 2.023, 8.178], [1.805, 4.212, 6.484], [0.62, 0.262, 8.56], [1.554, 4.575, 13.818], [3.784, 10.035, 7.882], [9.432, 7.019, 6.261], [6.34, 7.835, 6.728], [3.832, 8.776, 12.099], [9.756, 4.568, 9.459], [6.923, 6.742, 9.505], [9.802, 5.916, 12.197], [8.34, 2.939, 5.154], [7.462, 1.465, 7.495], [3.224, 6.087, 15.603], [3.496, 0.178, 10.219], [4.432, 2.59, 14.786], [8.307, 4.175, 9.04], [4.684, 5.716, 14.963], [3.541, 6.37, 6.906], [8.438, 3.956, 7.238], [7.828, -0.031, 9.738], [2.795, 9.296, 5.584], [6.211, 1.028, 13.266], [5.598, 9.187, 6.164], [5.612, 9.339, 10.208], [0.24, 7.899, 5.717], [0.227, 9.912, 11.517], [7.915, 3.861, 21.415], [1.265, 5.508, 19.391], [2.157, 7.44, 19.353], [6.449, 9.045, 19.615], [7.914, 10.862, 21.416], [4.076, 2.107, 21.912], [0.927, 9.161, 16.074], [1.411, 7.356, 23.008], [7.958, 2.109, 23.372], [10.443, 7.358, 21.614], [10.442, 3.858, 21.616], [7.669, 3.886, 19.34], [2.706, 5.607, 23.384], [1.411, 3.856, 23.008], [0.602, 7.357, 17.904], [6.104, 7.42, 17.801], [6.092, 10.759, 17.846], [7.958, 5.609, 23.371], [6.666, 3.856, 23.002], [1.062, 0.693, 17.604], [9.328, 5.608, 21.9], [2.45, 3.857, 19.251], [5.12, 5.558, 18.112], [7.614, 10.761, 19.302], [0.265, 2.107, 23.428], [3.507, 10.657, 17.475], [3.328, 7.616, 17.719], [5.519, 2.106, 23.433], [5.437, 10.248, 13.735], [5.358, 2.174, 15.987], [1.412, 10.856, 23.008], [0.264, 5.608, 23.43], [2.665, 7.36, 21.426], [9.105, 5.594, 19.8], [10.261, 5.437, 17.953], [6.609, 2.063, 19.491], [5.19, 2.104, 17.99], [10.441, 10.856, 21.617], [8.376, 6.297, 17.621], [1.267, 2.156, 19.646], [5.189, 10.857, 21.62], [6.665, 7.356, 23.001], [2.706, 2.11, 23.385], [5.518, 9.106, 23.433], [2.063, 10.811, 15.862], [9.328, 2.107, 21.9], [9.06, 2.172, 19.861], [2.663, 3.861, 21.425], [7.916, 7.361, 21.415], [4.973, 9.104, 18.165], [1.077, 3.68, 17.543], [2.706, 9.109, 23.382], [4.078, 9.106, 21.911], [9.006, 11.062, 17.873], [7.66, 7.327, 19.342], [5.518, 5.607, 23.433], [7.958, 9.108, 23.37], [6.182, 3.878, 17.941], [2.37, 10.905, 19.286], [10.237, 2.138, 18.261], [0.264, 9.106, 23.43], [5.189, 3.857, 21.62], [6.487, 5.642, 19.637], [6.665, 10.856, 23.002], [9.329, 9.107, 21.9], [8.996, 8.988, 19.619], [3.824, 2.092, 19.582], [1.235, 9.266, 19.401], [5.19, 7.356, 21.619], [4.076, 5.606, 21.912], [2.663, 10.863, 21.426], [3.786, 5.609, 19.698], [6.205, 8.206, 15.239], [0.248, 1.106, 14.944], [3.648, 4.012, 17.566], [3.006, 9.491, 14.585], [1.757, 7.405, 16.163], [1.933, 7.408, 13.363], [2.827, 5.675, 12.862], [2.883, 2.137, 15.127], [0.556, 5.663, 15.954], [5.789, 8.388, 13.39], [9.032, 3.726, 17.808], [10.209, 9.345, 17.781], [9.48, 1.567, 13.708], [9.873, 0.712, 12.018], [2.17, 4.234, 15.776], [9.493, 3.358, 13.614], [1.547, 9.912, 12.426], [10.086, 5.274, 14.021], [8.529, 6.385, 14.727], [3.773, 9.2, 19.77], [7.604, 7.254, 16.06], [8.636, 8.657, 16.63]]}, "run_times": ["melt and quench of 2 cells with the learned potential PET-MAD, 64 runs (166 atoms): 2,144 to 5,477 s each on 4 vCPUs (AMD EPYC, Intel Xeon).", "r²SCAN relaxation, 127 runs (166 atoms): 121 to 1,001 s each on 16 vCPUs (AMD EPYC, Intel Xeon).", "HSE06 single point, 4 runs (166 atoms): 422 to 528 s each on 16 vCPUs (AMD EPYC)."]}